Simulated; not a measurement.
{"formula": "BeSnAsP", "space_group": "I2_12_12_1", "property": "Seebeck coefficient against doping and temperature", "of": {"carriers": "holes"}, "method": {"name": "Boltzmann equation at a constant relaxation time, on r²SCAN's bands with spin–orbit coupling", "program": "The DFT code and BoltzTraP2 26.3.1", "known_error": "In our tests on 18 doped crystals with gaps under 1 eV in r²SCAN, it missed 76 measured coefficients by 24 μV/K in the median, and nine in ten by under 100."}, "notes": ["BoltzTraP2 interpolated the bands from 424 k-points that symmetry leaves distinct, and misses further points near the edges by about 1 meV.", "Each mass is that of one parabolic band with as many holes and the same conductivity or Seebeck coefficient. Those are of the holes alone, and count the undoped crystal's own among them.", "The values without an axis are for grains of all orientations side by side.", "While one sign of carrier conducts, the coefficient depends on how the relaxation time changes with energy, and not on its length. The second set of values has scattering in proportion to the density of states, which in doped crystals missed measurements by more, nearly always falling short, and sometimes had the wrong sign.", "Doping only moves the Fermi level in the static crystal's bands, which is crude at 10²¹ per cm³. Phonon drag and polarons are left out, and whether the crystal can be so doped or so heated isn't calculated."], "caution": "Some of these results are doubtful; see the notes after them.", "structure": {"cell": {"a": 5.509, "b": 5.508, "c": 11.087}, "sites": [["Be", "4c", 0, 0.25, 0.1321], ["Sn", "4c", 0, 0.25, 0.6268], ["As", "4b", 0.25, 0.443, 0], ["P", "4a", 0.2026, 0, 0.25]], "relaxed_in": "r²SCAN", "starting_structure": "a calculated one from the Open Quantum Materials Database"}, "values": {"net_doping_per_cm3": [1e+18, 1e+19, 1e+20, 1e+21], "seebeck_coefficient_microvolt_per_K": {"300 K": [357, 193, 99, 38], "600 K": [521, 332, 178, 73], "900 K": [576, 417, 239, 104]}, "seebeck_coefficient_with_scattering_by_density_of_states_microvolt_per_K": {"300 K": [254, 90, 35, 18], "600 K": [385, 199, 78, 34], "900 K": [455, 281, 126, 50]}, "seebeck_coefficient_by_axis_microvolt_per_K": {"a": {"300 K": [338, 175, 98, 37], "600 K": [507, 320, 176, 71], "900 K": [562, 410, 237, 103]}, "b": {"300 K": [373, 207, 100, 38], "600 K": [530, 339, 178, 73], "900 K": [566, 419, 239, 104]}, "c": {"300 K": [371, 203, 99, 39], "600 K": [528, 337, 180, 74], "900 K": [606, 421, 242, 105]}}, "conductivity_over_relaxation_time_1e18_per_ohm_m_s": {"300 K": [0.087, 0.78, 6.6, 58], "600 K": [0.071, 0.69, 6.4, 57], "900 K": [0.067, 0.64, 6.2, 56]}, "conductivity_over_relaxation_time_by_axis_1e18_per_ohm_m_s": {"a": {"300 K": [0.11, 0.95, 6.9, 60], "600 K": [0.08, 0.77, 6.8, 60], "900 K": [0.074, 0.69, 6.5, 58]}, "b": {"300 K": [0.077, 0.73, 6.9, 58], "600 K": [0.069, 0.69, 6.6, 58], "900 K": [0.069, 0.65, 6.3, 57]}, "c": {"300 K": [0.07, 0.66, 6.0, 54], "600 K": [0.062, 0.61, 5.8, 53], "900 K": [0.06, 0.58, 5.6, 52]}}, "undoped_seebeck_coefficient_microvolt_per_K": {"600 K": -14, "900 K": 3}, "undoped_seebeck_coefficient_with_scattering_by_density_of_states_microvolt_per_K": {"600 K": 326, "900 K": 160}, "undoped_seebeck_coefficient_by_axis_microvolt_per_K": {"a": {"600 K": -112, "900 K": -82}, "b": {"600 K": -204, "900 K": -123}, "c": {"600 K": 640, "900 K": 452}}, "undoped_conductivity_over_relaxation_time_1e18_per_ohm_m_s": {"600 K": 0.00043, "900 K": 0.02}, "undoped_conductivity_over_relaxation_time_by_axis_1e18_per_ohm_m_s": {"a": {"600 K": 0.00054, "900 K": 0.024}, "b": {"600 K": 0.00052, "900 K": 0.024}, "c": {"600 K": 0.00023, "900 K": 0.011}}, "undoped_carriers_of_each_sign_per_cm3": {"600 K": 3100000000000000.0, "900 K": 1.6e+17}, "fermi_level_below_the_valence_band_top_eV": {"300 K": [-0.03, 0.04, 0.16, 0.42], "600 K": [-0.15, -0.03, 0.13, 0.41], "900 K": [-0.3, -0.12, 0.08, 0.39]}, "conductivity_mass_in_electron_masses": {"300 K": [0.33, 0.36, 0.43, 0.49], "600 K": [0.4, 0.41, 0.44, 0.5], "900 K": [0.44, 0.44, 0.46, 0.5]}, "seebeck_mass_in_electron_masses": {"300 K": [0.34, 0.42, 0.77, 1.3], "600 K": [0.62, 0.65, 0.85, 1.3], "900 K": [0.84, 0.85, 0.96, 1.3]}, "highest_power_factor_over_relaxation_time_1e10_W_per_m_K2_s": {"300 K": 8.6, "600 K": 30, "900 K": 60}, "doping_at_that_power_factor_per_cm3": {"300 K": 7e+20, "600 K": 8e+20, "900 K": 1e+21}, "seebeck_coefficient_at_that_power_factor_microvolt_per_K": {"300 K": 45, "600 K": 80, "900 K": 104}, "with_a_coefficient_of_at_least_100_microvolt_per_K": {"highest_power_factor_over_relaxation_time_1e10_W_per_m_K2_s": {"300 K": 6.4, "600 K": 29}, "doping_at_that_power_factor_per_cm3": {"300 K": 1e+20, "600 K": 5e+20}, "seebeck_coefficient_at_that_power_factor_microvolt_per_K": {"300 K": 100, "600 K": 101}}, "gap_of_these_bands_eV": 0.95}, "ground_state": {"method": "r²SCAN", "program": "dft", "energy_above_hull_meV_per_atom": 8, "magnetic_order": "none"}, "notes_on_the_results": {"notes": ["The undoped crystal's own electrons and holes change the coefficient by 10 μV/K or more up to 10¹⁸ per cm³ at 900 K, and the second set's often at heavier doping and lower temperature too. Those values hang on the gap, and on giving electrons and holes the same relaxation time. r²SCAN usually makes a gap too narrow. HSE06 gives these bands a gap of 1.33 eV.", "The bands have a gap of 0.95 eV, against a gap of 0.99 eV without spin–orbit coupling.", "Within 0.3 eV of their top, the valence bands have maxima at Γ (one valley) and at Γ (one valley, 0.14 eV lower).", "The undoped values hang on the gap, and the coefficient above all on the assumption that electrons and holes have the same relaxation time. At 600 K the two sets disagree even in its sign, so the bands alone don't settle it. At 600 K they hold only for a perfect crystal, since a real one's defects can outnumber so few carriers. At 300 K the gap is too wide for the sums to give them.", "The highest power factor is sought among the dopings of 10¹⁷ to 10²¹ per cm³ that give the coefficient the carriers' own sign, and leave the Fermi level within 0.5 eV of the gap. At 900 K it is still rising at one of those limits. At 300 and 600 K its coefficient is under 100 μV/K in size, so the carriers' own conduction of heat would leave a poor thermoelectric.", "The remaining notes are on the crystal's structure and ground state.", "At its size, the gap in r²SCAN is typically 20 to 40% too narrow, by our tests, and can be under half the real one."]}, "run_times": {"this_property": ["r²SCAN+SOC single point with band energies, 4 runs (8 atoms, 128 k-points): from 14 s (bands at 24 k-points) to 44 s (bands at 217 k-points) on 16 vCPUs (AMD EPYC), summing to 1.9 min.", "BoltzTraP2, band interpolation and Boltzmann transport (8 atoms, 16 bands, 424 irreducible k-points): 23 s on 4 vCPUs (AMD EPYC).", "BoltzTraP2, band interpolation and search for valleys (8 atoms, 16 bands, 424 irreducible k-points): 22 s on 4 vCPUs (AMD EPYC).", "Together these used 33 vCPU-minutes."]}}